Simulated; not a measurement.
{"formula": "RbC2N2I3", "space_group": "Pmmn", "property": "effective masses", "method": {"name": "r²SCAN+rVV10 without spin–orbit coupling or phonons, as the bare bands' conductivity masses, averaged over each edge's carriers at 300 K", "program": "The DFT code and BoltzTraP2 26.3.1", "known_error": "In our tests against HSE06 with spin–orbit coupling, r²SCAN's mean masses were 8% off for the electrons of 12 semiconductors and 13% off for the holes of nine, which were mostly too light."}, "notes": ["A carrier's mass is the harmonic mean over directions.", "The distance to the next band is the least at one k-point, among the states within 0.1 eV of the edge.", "Spin–orbit coupling on its heavy atoms can change the masses markedly.", "Values are capped at 50 mₑ. A heavier mass is only rough, and the interpolation's noise can make it far too light.", "Coordinates of k are in the reciprocal axes of the conventional cell.", "The remaining notes are on the crystal's structure and ground state.", "The gap in r²SCAN+rVV10 is typically 20 to 30% too narrow, by our tests.", "With spin–orbit coupling a gap in r²SCAN+rVV10 is usually too narrow, so it needn't be nearer the real one than the gap without."], "caution": "Some of these results are doubtful; see the notes after them.", "structure": {"origin_choice": 2, "cell": {"a": 6.667, "b": 16.043, "c": 4.323}, "sites": [["Rb", "2a", 0.25, 0.25, 0.1505], ["C", "4e", 0.25, 0.0483, 0.7152], ["N", "4e", 0.25, 0.1163, 0.6229], ["I", "2b", 0.25, 0.75, 0.2322], ["I", "4e", 0.25, 0.57, 0.8946]], "relaxed_in": "r²SCAN+rVV10", "starting_structure": "a calculated one from the Materials Project"}, "values": {"electron_mass_mₑ": 1.6, "electron_masses_by_direction_mₑ": {"along b": 0.78, "along c": 2.4, "along a": 5.4}, "electron_density_of_states_mass_mₑ": 2.2, "effective_density_of_conduction_states_at_300_K_per_cm3": 8.2e+19, "conduction_bottom_at": "zone-boundary point k = (0, 0, 0.5)", "distance_to_the_next_conduction_band_eV": 0.18, "hole_mass_mₑ": 2.8, "hole_masses_by_direction_mₑ": {"along c": 0.98, "along b": 31, "along a": "over 50"}, "hole_density_of_states_mass_mₑ": 7.3, "effective_density_of_valence_states_at_300_K_per_cm3": 4.9e+20, "valence_top_at": "Γ", "distance_to_the_next_valence_band_eV": 0.0}, "ground_state": {"method": "r²SCAN+rVV10", "program": "dft", "energy_above_hull_meV_per_atom": 452, "magnetic_order": "none"}, "notes_on_the_results": {"notes": ["Holes, whose edge lies at Γ: 0.98 mₑ along c, 30.7 along b and 110 along a, with a harmonic mean of 2.83. Their density-of-states mass, with all bands and valleys, is 7.29 mₑ. At the edge's own wavevector, the next band lies 0.04 eV lower. Among the states within 0.1 eV of the edge, that vertical distance falls to zero.", "With spin–orbit coupling the valence top is at a point near k = (0.17, 0, 0), so the holes' masses may differ from these."]}, "run_times": {"this_property": ["r²SCAN+rVV10 single point with band energies, 6 runs (16 atoms, 24 k-points): from 8 s (bands at 32 k-points) to 28 s (bands at 320 k-points) on 16 vCPUs (AMD EPYC), summing to 1.9 min.", "r²SCAN+rVV10 single point with band energies (16 atoms, 24 k-points, bands at 2 k-points): 15 s on 4 vCPUs (AMD EPYC).", "BoltzTraP2, band interpolation and Boltzmann transport (16 atoms, 6 bands, 510 irreducible k-points): 10 s on 4 vCPUs (AMD EPYC).", "Together these used 32 vCPU-minutes."]}}